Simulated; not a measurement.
{"material": "amorphous Si₆₈H₃₂ at 1.842 g/cm³", "nominal_atomic_percent": {"H": 32.0, "Si": 68.0}, "how_its_cells_were_made": "Learned potentials (NEPs) cooled 6 melts of about 131 atoms (starting temperature 2200 to 2400 K) at 4.8 to 21 K/ps, at the stated density. Of several coolings of each, the amorphous one of lowest energy was annealed by the learned potential PET-MAD. The amorphous ones were 6 from NEP89. VASP, in r²SCAN+rVV10 without spin, then relaxed each glass's atoms at 0 K. Springs hindered gas molecules from forming while it was hot. The density is an input. So fast a quench leaves far more dangling bonds than a real film has, and the composition may really crystallise or unmix.", "caution": "Some of these results are doubtful; see the notes after them.", "cell": "Number 5 of 6. One cell's values scatter about the glass's.", "atoms_in_the_cell": {"H": 42, "Si": 90}, "structure": {"method": "A learned potential's quench, last relaxed in r²SCAN+rVV10 by our DFT code.", "cubic_cell_side_angstrom": 13.232, "positions_angstrom": {"H": [[1.86, 7.66, 8.4], [0.69, 3.59, 3.82], [2.93, 10.4, 0.93], [0.21, 6.46, 3.31], [3.51, 6.18, 11.58], [1.13, 0.25, 1.52], [0.95, 1.55, 5.08], [0.45, 0.02, 8.49], [0.84, 10.24, 2.12], [11.22, 4.7, 1.0], [0.4, 6.87, 0.94], [4.37, 9.11, 12.5], [10.17, 11.09, 12.73], [0.45, 6.08, 9.16], [4.69, 7.16, 1.17], [1.19, 12.63, 5.76], [1.35, 4.35, 1.66], [0.41, 4.54, 11.94], [11.1, 10.94, 10.56], [11.27, 6.15, 11.71], [12.04, 10.2, 6.52], [12.67, 8.02, 9.86], [3.26, 12.15, 12.03], [3.96, 1.54, 12.51], [11.85, 12.75, 3.26], [2.12, 0.87, 11.02], [9.48, 3.41, 0.0], [4.0, 6.3, 8.99], [1.98, 2.93, 12.42], [8.13, 0.78, 0.41], [12.54, 2.44, 12.3], [1.79, 3.88, 5.8], [1.8, 7.68, 12.37], [11.95, 8.39, 1.18], [0.11, 8.8, 7.73], [10.13, 12.8, 0.87], [13.04, 11.46, 9.29], [10.76, 7.91, 10.75], [8.51, 12.05, 12.15], [10.41, 1.64, 11.89], [10.46, 1.54, 3.48], [4.46, 12.34, 0.77]], "Si": [[10.16, 5.31, 8.79], [7.87, 5.08, 9.29], [6.6, 7.59, 0.75], [7.16, 11.43, 1.87], [0.48, 2.99, 9.35], [4.68, 4.14, 6.82], [4.28, 12.63, 4.84], [6.85, 4.67, 7.33], [5.15, 10.18, 6.77], [6.3, 11.91, 7.81], [12.82, 1.37, 5.67], [4.96, 10.36, 4.47], [9.14, 6.97, 1.66], [2.1, 9.49, 1.78], [3.1, 6.55, 3.88], [10.76, 4.91, 11.05], [8.15, 9.18, 9.36], [8.21, 0.85, 5.35], [8.21, 6.62, 12.44], [6.53, 6.3, 10.8], [12.66, 3.58, 11.35], [8.18, 12.81, 10.93], [5.44, 9.81, 11.72], [10.84, 9.1, 4.11], [1.72, 3.41, 2.76], [8.97, 10.02, 5.28], [9.42, 8.32, 11.23], [7.18, 9.95, 3.72], [10.67, 5.07, 4.32], [8.65, 4.26, 12.32], [8.0, 3.08, 10.41], [3.46, 4.96, 8.6], [6.53, 1.36, 0.19], [7.17, 9.82, 0.14], [8.32, 3.51, 2.48], [4.07, 0.97, 3.13], [5.99, 8.41, 9.87], [2.63, 8.42, 7.39], [11.67, 10.89, 9.18], [11.88, 3.55, 5.69], [4.63, 5.19, 11.79], [10.33, 3.32, 7.47], [8.83, 13.05, 1.54], [4.3, 12.08, 9.05], [8.41, 4.55, 4.55], [5.46, 13.06, 1.62], [6.79, 3.64, 0.72], [10.69, 1.23, 8.59], [6.85, 6.94, 6.67], [9.75, 12.25, 5.71], [0.59, 6.71, 4.75], [2.4, 1.89, 9.97], [10.18, 4.88, 2.06], [1.42, 8.86, 5.33], [1.72, 7.48, 0.61], [12.64, 10.33, 5.16], [11.9, 12.58, 4.74], [3.2, 8.93, 3.8], [12.92, 1.22, 8.05], [8.64, 8.43, 7.15], [0.63, 4.78, 6.12], [5.02, 8.08, 7.68], [11.45, 7.06, 5.21], [4.1, 3.48, 10.29], [8.22, 11.49, 9.02], [9.52, 9.79, 13.06], [8.99, 1.42, 3.21], [5.14, 1.93, 7.47], [2.52, 12.53, 6.41], [4.69, 5.02, 4.65], [10.15, 12.26, 7.98], [3.07, 2.44, 0.08], [6.73, 6.14, 4.51], [3.27, 0.75, 8.12], [10.66, 7.25, 7.44], [4.55, 11.94, 11.32], [8.32, 3.07, 6.33], [2.12, 1.3, 1.89], [4.09, 3.37, 3.13], [6.07, 0.46, 11.3], [5.95, 2.19, 9.74], [9.62, 1.41, 10.65], [12.15, 8.66, 8.62], [10.6, 8.77, 1.7], [7.3, 7.71, 2.93], [6.07, 0.28, 6.11], [1.12, 5.0, 8.38], [3.46, 6.28, 1.6], [4.44, 4.25, 0.78], [3.02, 10.67, 7.73]]}}, "density": {"method": "It's an input.", "g_per_cm3": 1.84}, "pressure": {"method": "The static pressure at that density, in r²SCAN+rVV10 by our DFT code.", "known_error": "It was within 1.5 GPa of VASP's in 19 films. It depends on the quench, and isn't a prediction of a deposited film's stress.", "gpa": 0.7}, "thermal_conductivity": {"method": "Calculated by the harmonic theory of Allen and Feldman, in r²SCAN+rVV10 without spin, by our plane-wave PAW DFT code. That relaxed the cell's atoms again at its volume, to 0.003 eV/Å, and found its force constants by perturbation theory, at 500 eV and the k-point (¼, ¼, ¼). They were interpolated to 4×4×4 wavevectors. The long-ranged forces of the Born charges are left out in this cell, where the filled and empty levels at that k-point, which may be a defect's, lie within 0.5 eV, and the levels there are smeared by 0.05 eV. A mode's diffusivity sums its couplings to the others by the heat flux, and we gave that sum's delta function a Gaussian's standard deviation of 1.1 meV, which is four spacings of the lower half of the modes. The modes have Bose–Einstein statistics, and the structure is frozen at every temperature. Anharmonicity, the long free paths of sound waves, any electrons' heat and a film's interfaces are left out.", "known_error": "It failed its check, and can read far too low. For 17 films of silicon nitride, silicon and carbon at room temperature, it gave a median 0.7 of the measured value, and 0.4 to 1.0 for eight in ten. It told them apart no better than one constant does. Hydrogenated silicon came out at a third of the measured value, and a bulk diamond-like carbon at under a tenth. Three carbon films read 0.8 to 1.5 at room temperature, and 0.4 to 0.9 at 100 K.", "at_300_k_w_per_m_k": 0.443, "along_x_y_and_z_at_300_k_w_per_m_k": [0.333, 0.576, 0.419], "by_temperature_w_per_m_k": {"100 K": 0.279, "150 K": 0.352, "200 K": 0.397, "250 K": 0.425, "300 K": 0.443, "400 K": 0.464, "500 K": 0.475, "600 K": 0.481}}, "notes_on_the_results": {"caution": ["Some or all of this glass's cells have partly unmixed, into domains about as wide as a cell. So the values can depend on the cell's size, and needn't be a uniform glass's."]}, "run_times": ["r²SCAN+rVV10 relaxation, perturbation theory and Allen–Feldman sums in our DFT code (132 atoms): 2,058 s on 16 vCPUs (AMD EPYC)."]}